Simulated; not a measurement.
{"formula": "AcH(CN2)", "space_group": "Cmcm", "property": "refractive index and optical absorption", "method": {"name": "r²SCAN by independent particles, moved to HSE06's gap, without excitons, local fields, phonons or spin–orbit coupling", "program": "dft", "known_error": "In our tests on 54 crystals with direct gaps over 1.2 eV, it missed the refractive index measured below the gap by 3% on average, while Abbe numbers were about a quarter too high, and absorption near the edge was often only half the measured."}, "notes": ["Local fields, which are strong in a molecule or a molecular ion, would lower the index most along its bonds, and can halve the birefringence.", "Coordinates of k are in the reciprocal axes of the conventional cell.", "The remaining notes are on the crystal's structure and ground state.", "Another structure of this formula may hold other molecules, as an isomer does, and then isn't a form of the same compound.", "The gap in r²SCAN is typically 20 to 30% too narrow, by our tests."], "caution": "Some of these results are doubtful; see the notes after them.", "values": {"refractive_index_at_long_wavelengths": 2.06, "electronic_permittivity": 4.25, "refractive_index_at_589_nm": 2.12, "refractive_index_at_589_nm_by_polarisation": {"along a": 1.96, "along b": 2.4, "along c": 1.96}, "birefringence_at_long_wavelengths": 0.4, "birefringence_at_589_nm": 0.438, "abbe_number": 28, "onset_of_direct_absorption_at_1_per_μm_eV": 4.64, "onset_above_band_gap_eV": 0.05, "onset_of_direct_absorption_at_10_per_μm_eV": 5.08, "direct_absorption_at_589_nm_per_μm": 0, "efficiency_of_an_ideal_solar_cell_0.5_μm_thick_by_direct_absorption_percent": 0.0}, "structure": {"cell": {"a": 4.095, "b": 8.945, "c": 7.943}, "sites": [["Ac", "4c", 0, 0.2825, 0.25], ["C", "4a", 0, 0, 0], ["N", "8f", 0, 0.1296, 0.55], ["H", "4c", 0, 0.5824, 0.25]], "relaxed_in": "r²SCAN", "starting_structure": "a calculated one from the Alexandria database"}, "ground_state": {"method": "r²SCAN", "program": "dft", "energy_above_hull_meV_per_atom": 10, "magnetic_order": "none"}, "notes_on_the_results": {"notes": ["Every transition is moved up by 0.71 eV, which makes the least direct gap 4.62 eV, as in HSE06. The band gap in HSE06 is 4.59 eV, and without phonons nothing is absorbed between the two.", "The transition across r²SCAN's least direct gap, at a point near k = (0.23, 1, 0), is weak: its Kane energy 2|p|²/m is 0.73 eV, as a mean over polarisations (2.2 along a, 0.00 along b and 0.00 along c). The first transition at that point whose mean Kane energy is 1 eV or more lies 0.70 eV higher.", "Some polarisation reaches 1 per μm at 4.62 eV, and at 4.86 eV all of them do, a spread of 0.24 eV. By axis, it is first reached at 4.62 eV along a, 4.76 eV along b and 4.86 eV along c.", "Up to 12 eV, the mean ε₂, smoothed by 0.1 eV, has peaks of 6.6 at 6.4 eV, 7.8 at 7.4 eV and 3.7 at 11.3 eV.", "Spin–orbit coupling, which is left out, narrows the least direct gap by 0.07 eV, and may move the onsets by as much.", "The onsets share the error of HSE06's gap. In our tests on crystals other than halides to which it gave 4 to 6 eV, HSE06 missed 14 measured band gaps by 0.4 eV on average, nearly always too narrow, and 28 edges of absorption by as much, either way.", "The remaining notes are on the crystal's structure and ground state.", "The crystal lies 10 meV per atom above another structure of this formula, one built by analogy with a form of LaCN₂Cl, in space group P2_1/m."]}, "run_times": {"this_property": ["HSE06 single point with band energies (10 atoms, 75 k-points, bands at 8 k-points): 21 s on 16 vCPUs (Intel Xeon).", "r²SCAN single point with independent-particle optics, 2 runs (10 atoms, 120 k-points): 14 s (1 k-point for the optics, 43 empty bands) and 3.5 min (56 empty bands, k·p interpolation between the k-points) on 4 vCPUs (Intel Xeon).", "Together these used 21 vCPU-minutes."]}}